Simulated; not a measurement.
{"formula": "Hf4ON", "space_group": "P2_1/c", "property": "band gap", "method": {"name": "HSE06, without phonons or spin–orbit coupling", "program": "dft", "known_error": "In our tests HSE06 closed several narrow gaps, of up to 0.3 eV, and an optical one of 0.75 eV. A zero can also be false where the real crystal has a lower symmetry."}, "notes": ["The calculation keeps the crystal's symmetry, so it could miss a gap that needs orbitals or charges to order, or atoms to pair."], "structure": {"cell": {"a": 6.386, "b": 5.096, "c": 6.472, "beta": 119.56}, "sites": [["Hf", "4e", 0.1719, 0.2466, 0.8366], ["Hf", "4e", 0.3356, 0.7478, 0.165], ["O", "2a", 0, 0, 0], ["N", "2b", 0.5, 0, 0]], "relaxed_in": "r²SCAN", "starting_structure": "a calculated one from the Alexandria database"}, "values": {"band_gap_eV": 0.0}, "ground_state": {"method": "r²SCAN", "program": "dft", "energy_above_hull_meV_per_atom": 41, "band_gap_eV": 0.0, "band_gap_with_spin_orbit_eV": 0.0, "magnetic_order": "none"}, "run_times": {"this_property": ["HSE06 single point with band energies (12 atoms, 96 k-points, bands at 10 k-points): 4.2 min on 16 vCPUs (AMD EPYC)."]}}